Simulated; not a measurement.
{"property": "core-level binding energies and their shifts (XPS)", "surface": "Mo(110), with half a layer of O in threefold hollows (2×1)", "species": "ZrCp(NMe2)3 ((cyclopentadienyl)tris(dimethylamido)zirconium), after a reaction on the surface. It is split into C9H17N2Zr (bonded to the surface's Mo and O) and C2H6N (bonded to the surface's Mo). Within the adsorbate 1 Zr–N bond opened.", "structure_from": "r²SCAN+rVV10 in our DFT code relaxed it, after a search with a learned potential. That search was for the whole adsorbate and met this product on the way, so other products may lie lower, and the barrier to it wasn't calculated. In that functional it lies at -3.35 eV from the clean slab and the free adsorbate.", "series": ["Core levels of the products of the adsorption of compounds of Zr on Mo(110), with half a layer of O in threefold hollows (2×1), changing the ligands", "Core levels of the products of the adsorption of ZrCp(NMe2)3 on metals with adsorbed O, changing the metal, with its usual cover of O", "Core levels of the products of the adsorption of ZrCp(NMe2)3 on the metals, nitrides and oxides that meet in selective deposition, changing the surface"], "slab": "The slab was cut from the bulk crystal, with 4 atomic layers. The lowest 2 are held at the bulk's places. Here its cell has 64 Mo, 8 O, Zr, 11 C, 23 H and 3 N in all, on 1.12 nm², which makes 0.89 of the added species per nm². The pattern of O is borrowed from W(110).", "definition": "A binding energy is the energy that takes one electron out of that atom's core shell, with the other electrons relaxed and the nuclei held, as in the main line of an X-ray photoelectron spectrum (XPS). It counts from the Fermi level. For a shift from a gas, the clean face's work function is added. A shift is this line less the other, so that a positive one is a higher binding energy. Its initial-state part is the change in the depth of the shell's Kohn–Sham level without a hole, and its final-state part is the rest, which is negative where the hole is better screened. Satellites, multiplets and vibrations are left out.", "method": "Plane-wave PAW DFT in VASP 6.6.1, in r²SCAN, RPBE and PBEsol, all on that one structure, with a cutoff of 450 eV, real-space projectors, Gaussian smearing of 0.15 eV, a Γ-centred 3×3 mesh, and the Coulomb kernel cut off across the vacuum. The PAW files are Mo_sv, O, Zr_sv, C, H and N_GW. Each energy is the difference of two self-consistent total energies, with and without the hole (ΔSCF). The hole is spherical and has no spin, and the rest of the core is frozen. The runs have no spin. The electron goes to the Fermi level. Our own classical correction, for a charge and its mirror image with the calculated dipole, takes out the repulsion of the hole's periodic images. Charges are Bader's, from critic2, and count the hole's own. They're only a rough guide to a shift, since a hole makes its atom's basin swell, and the border between two atoms of one element moves easily. So a species' gain of Bader electrons overstates what the hole draws from the slab, most of all where its atom is bonded to the surface. A bond here is a distance within about 0.4 Å of the sum of two covalent radii.", "scale": "The calculation gives only differences, so each functional is made to match one measured line of each element, which no shift depends on: Zr 3d5/2 at 178.8 eV from the Fermi level in zirconium (as given by the X-Ray Data Booklet); N 1s at 405.52 eV in NH3 gas (as given by Jana and Herbert, 2023); C 1s at 290.84 eV in CH4 gas (as given by Wang and Chong, 2025); Mo 3d5/2 at 227.9 eV from the Fermi level in molybdenum (as given by the X-Ray Data Booklet); O 1s at 539.9 eV in H2O gas (as given by Ozaki et al., 2016).", "known_errors": "Our lab check was on faces of metals, clean and with atoms or small molecules. r²SCAN missed 19 measured shifts of the substrate's own top atoms by 0.07 eV on average, or 20% of their mean size (RPBE by 0.06 eV and PBEsol by 0.06 eV), and by 0.1 at most, and had the right sign in 15 of the 15 of 0.2 eV or more. It missed 34 binding energies by 0.20 eV on average, or 0.05% (RPBE by 0.26 eV and PBEsol by 0.27 eV), and by 0.7 at most. In a change of those from one species or surface to another it missed by 0.29 eV, or 23% of the changes' mean size. That met our own marks. It had no case like this one, with such a species on this sort of substrate, so these values' errors may be larger. A transition metal's own line in a compound is less sure: r²SCAN missed 6 measured shifts of Ti, Cr, Fe and Co between gases by 0.45 eV on average, or 18% (HSE06 by 0.30 eV). The scale of Zr is set in a metallic crystal, and carries over to other materials less well. On such scales r²SCAN's binding energies of gases were off from measurements by -0.1 to +0.1 eV for Sn, -1.2 to -0.3 eV for Ti, -1.1 to -0.3 eV for Cr, +0.3 to +0.4 eV for Fe and +0.2 to +0.9 eV for Co (at most 0.3%), and no other element was tested. A distance between such a line and another element's has that error too, and shifts between like compounds should be surer. On the molecules by which we chose the PAW files, r²SCAN's shifts differed on average from those of all-electron PySCF, whose whole core relaxes, by 0.05 eV for Zr (2%; 4 molecules; 0.05 eV in the final-state part alone), 0.04 eV for N (1%; 8 molecules; 0.02 eV in the final-state part alone), 0.05 eV for C (1%; 10 molecules; 0.03 eV in the final-state part alone), 0.17 eV for Mo (3%; 4 molecules; 0.04 eV in the final-state part alone) and 0.03 eV for O (2%; 8 molecules; 0.05 eV in the final-state part alone). In tests on Al, Cu or Ru, a line moved by 0.02 eV on average and 0.07 at most with the holes twice as far apart, at the same coverage (6 holes, in PBEsol); by 0.01 eV on average and 0.02 at most with a finer k-mesh (6 holes, in PBEsol); by 0.04 eV on average and 0.14 at most with a cutoff of 600 eV and exact projectors (6 holes, in r²SCAN). At the top of a tall species the holes' distance moved one by 0.11 eV. No thicker slab of a metal was tested. No shift of a surface species from a free molecule was checked against measurements, and such a one also has the error of the face's vacuum level. The lines are for this coverage, and include the field of the species in the other cells. In three PBEsol tests outside metals, a quarter of the coverage moved a line by 0.14 to 0.37 eV, or 14 to 27% of the species' change to the vacuum level. A line also depends on its structure: bonds 0.02 Å shorter moved one molecule's Hf 4f by 0.22 eV.", "substrate": {"about": "Its own lines are of a hole in a supercell of 64 atoms of the bulk crystal, at the slab's calculated lattice. The scales' crystals have lattices of their own, so even a pure metal's line can differ a little from the one that sets its scale.", "binding_energy_eV": {"Mo 3d5/2": {"r²SCAN": 227.9, "RPBE": 227.9, "PBEsol": 227.9}}, "clean_face's_work_function_eV": {"r²SCAN": 5.09, "RPBE": 4.9, "PBEsol": 5.16}, "work_function_with_the_species_in_r²SCAN_eV": 3.51}, "lines": [{"line": "Zr 3d5/2", "atom": "Zr1", "which_is": "Zr in C9H17N2Zr, bonded to 2 N and 5 C, and to 2 O of the surface", "atoms_like_it_with_itself": 1, "bond_lengths_ang": {"N": [2.09, 2.23], "C": [2.53, 2.53, 2.58, 2.59, 2.62], "surface O": [2.18, 2.22]}, "height_over_the_clean_face's_outermost_heavy_atom_ang": 1.9, "binding_energy_eV": {"r²SCAN": 180.93, "RPBE": 180.76, "PBEsol": 180.64}, "shifts": [{"from": "free ZrCp(NMe2)3's Zr bonded to 3 N and 5 C", "eV": {"r²SCAN": 0.56, "RPBE": 0.4, "PBEsol": 0.61}, "initial-state_part_in_r²SCAN_eV": 2.7, "final-state_part_in_r²SCAN_eV": -2.14}], "in_r²SCAN": {"bader_charge_without_and_with_the_hole_e": [2.34, 2.08], "species'_gain_of_bader_electrons_with_the_hole": 0.93, "correction_for_the_hole's_images_already_included_eV": -0.01}}, {"line": "N 1s", "atom": "N2", "which_is": "N in C2H6N, bonded to 2 C, and to 2 Mo of the surface", "atoms_like_it_with_itself": 1, "bond_lengths_ang": {"C": [1.45, 1.47], "surface Mo": [2.13, 2.21]}, "height_over_the_clean_face's_outermost_heavy_atom_ang": 0.7, "binding_energy_eV": {"r²SCAN": 398.26, "RPBE": 398.33, "PBEsol": 398.5}, "shifts": [{"from": "free ZrCp(NMe2)3's N bonded to 2 C and Zr (the mean of 3 such atoms, at 402.79 eV in r²SCAN, which lie from 402.59 to 402.92)", "eV": {"r²SCAN": 0.57, "RPBE": 0.49, "PBEsol": 0.66}, "initial-state_part_in_r²SCAN_eV": 2.78, "final-state_part_in_r²SCAN_eV": -2.21}], "in_r²SCAN": {"bader_charge_without_and_with_the_hole_e": [-1.18, -1.18], "species'_gain_of_bader_electrons_with_the_hole": 0.62, "correction_for_the_hole's_images_already_included_eV": -0.01}}, {"line": "C 1s", "atom": "C3", "which_is": "C in C2H6N, bonded to 3 H and N", "atoms_like_it_with_itself": 2, "bond_lengths_ang": {"H": [1.09, 1.1, 1.1], "N": [1.47]}, "height_over_the_clean_face's_outermost_heavy_atom_ang": 1.7, "binding_energy_eV": {"r²SCAN": 285.29, "RPBE": 285.28, "PBEsol": 285.23}, "shifts": [{"from": "free ZrCp(NMe2)3's C bonded to 3 H and N", "eV": {"r²SCAN": -0.43, "RPBE": -0.55, "PBEsol": -0.42}, "initial-state_part_in_r²SCAN_eV": 1.72, "final-state_part_in_r²SCAN_eV": -2.15}], "in_r²SCAN": {"bader_charge_without_and_with_the_hole_e": [0.37, -0.75], "species'_gain_of_bader_electrons_with_the_hole": 0.51, "range_of_the_like_atoms'_initial-state_shifts_from_this_one_eV": [0.0, 0.14], "correction_for_the_hole's_images_already_included_eV": -0.02}}, {"line": "N 1s", "atom": "N4", "which_is": "N in C9H17N2Zr, bonded to 2 C and Zr, and to Mo of the surface", "atoms_like_it_with_itself": 1, "bond_lengths_ang": {"C": [1.48, 1.48], "Zr": [2.23], "surface Mo": [2.45]}, "height_over_the_clean_face's_outermost_heavy_atom_ang": 1.5, "binding_energy_eV": {"r²SCAN": 398.22, "RPBE": 398.26, "PBEsol": 398.39}, "shifts": [{"from": "free ZrCp(NMe2)3's N bonded to 2 C and Zr (the mean of 3 such atoms, at 402.79 eV in r²SCAN, which lie from 402.59 to 402.92)", "eV": {"r²SCAN": 0.52, "RPBE": 0.42, "PBEsol": 0.56}, "initial-state_part_in_r²SCAN_eV": 2.6, "final-state_part_in_r²SCAN_eV": -2.08}], "in_r²SCAN": {"bader_charge_without_and_with_the_hole_e": [-1.24, -1.2], "species'_gain_of_bader_electrons_with_the_hole": 0.53, "correction_for_the_hole's_images_already_included_eV": -0.03}}, {"line": "N 1s", "atom": "N5", "which_is": "N in C9H17N2Zr, bonded to 2 C and Zr", "atoms_like_it_with_itself": 1, "bond_lengths_ang": {"C": [1.45, 1.46], "Zr": [2.09]}, "height_over_the_clean_face's_outermost_heavy_atom_ang": 3.0, "binding_energy_eV": {"r²SCAN": 397.92, "RPBE": 397.94, "PBEsol": 398.07}, "shifts": [{"from": "free ZrCp(NMe2)3's N bonded to 2 C and Zr (the mean of 3 such atoms, at 402.79 eV in r²SCAN, which lie from 402.59 to 402.92)", "eV": {"r²SCAN": 0.22, "RPBE": 0.1, "PBEsol": 0.23}, "initial-state_part_in_r²SCAN_eV": 1.95, "final-state_part_in_r²SCAN_eV": -1.73}], "in_r²SCAN": {"bader_charge_without_and_with_the_hole_e": [-1.24, -1.19], "species'_gain_of_bader_electrons_with_the_hole": 0.61, "correction_for_the_hole's_images_already_included_eV": -0.08}}, {"line": "C 1s", "atom": "C6", "which_is": "C in C9H17N2Zr, bonded to H, 2 C and Zr", "atoms_like_it_with_itself": 5, "bond_lengths_ang": {"H": [1.08], "C": [1.41, 1.42], "Zr": [2.53]}, "height_over_the_clean_face's_outermost_heavy_atom_ang": 2.7, "binding_energy_eV": {"r²SCAN": 284.9, "RPBE": 284.87, "PBEsol": 284.91}, "shifts": [{"from": "free ZrCp(NMe2)3's C bonded to H, 2 C and Zr", "eV": {"r²SCAN": 0.17, "RPBE": 0.03, "PBEsol": 0.16}, "initial-state_part_in_r²SCAN_eV": 1.72, "final-state_part_in_r²SCAN_eV": -1.55}], "in_r²SCAN": {"bader_charge_without_and_with_the_hole_e": [-0.22, -1.3], "species'_gain_of_bader_electrons_with_the_hole": 0.65, "range_of_the_like_atoms'_initial-state_shifts_from_this_one_eV": [-0.06, 0.05], "correction_for_the_hole's_images_already_included_eV": -0.05}}, {"line": "C 1s", "atom": "C7", "which_is": "C in C9H17N2Zr, bonded to 3 H and N", "atoms_like_it_with_itself": 4, "bond_lengths_ang": {"H": [1.09, 1.1, 1.1], "N": [1.46]}, "height_over_the_clean_face's_outermost_heavy_atom_ang": 2.3, "binding_energy_eV": {"r²SCAN": 285.19, "RPBE": 285.2, "PBEsol": 285.14}, "shifts": [{"from": "free ZrCp(NMe2)3's C bonded to 3 H and N", "eV": {"r²SCAN": -0.53, "RPBE": -0.63, "PBEsol": -0.5}, "initial-state_part_in_r²SCAN_eV": 1.42, "final-state_part_in_r²SCAN_eV": -1.95}], "in_r²SCAN": {"bader_charge_without_and_with_the_hole_e": [0.31, -0.78], "species'_gain_of_bader_electrons_with_the_hole": 0.47, "range_of_the_like_atoms'_initial-state_shifts_from_this_one_eV": [-0.05, 0.21], "correction_for_the_hole's_images_already_included_eV": -0.06}}, {"line": "Mo 3d5/2", "atom": "Mo8", "which_is": "surface Mo bonded to O and 10 Mo, and to N of the species", "atoms_like_it_with_itself": 2, "bond_lengths_ang": {"O": [2.15], "Mo": "2.58 to 3.34", "species N": [2.45]}, "height_over_the_clean_face's_outermost_heavy_atom_ang": -0.9, "binding_energy_eV": {"r²SCAN": 228.06, "RPBE": 228.01, "PBEsol": 228.02}, "shifts": [{"from": "the substrate's own line", "eV": {"r²SCAN": 0.16, "RPBE": 0.11, "PBEsol": 0.12}, "initial-state_part_in_r²SCAN_eV": 0.34, "final-state_part_in_r²SCAN_eV": -0.18}], "in_r²SCAN": {"bader_charge_without_and_with_the_hole_e": [0.48, 0.05], "correction_for_the_hole's_images_already_included_eV": 0.0}}, {"line": "O 1s", "atom": "O9", "which_is": "surface O bonded to 3 Mo, and to Zr of the species", "atoms_like_it_with_itself": 2, "bond_lengths_ang": {"Mo": [2.06, 2.07, 2.15], "species Zr": [2.22]}, "height_over_the_clean_face's_outermost_heavy_atom_ang": 0.1, "binding_energy_eV": {"r²SCAN": 530.7, "RPBE": 530.74, "PBEsol": 530.97}, "in_r²SCAN": {"bader_charge_without_and_with_the_hole_e": [-1.21, -0.81], "range_of_the_like_atoms'_initial-state_shifts_from_this_one_eV": [0.0, 0.08], "correction_for_the_hole's_images_already_included_eV": 0.0}}, {"line": "Mo 3d5/2", "atom": "Mo10", "which_is": "surface Mo bonded to 2 O and 10 Mo, and to N of the species", "atoms_like_it_with_itself": 1, "bond_lengths_ang": {"O": [2.09, 2.11], "Mo": "2.57 to 3.25", "species N": [2.21]}, "height_over_the_clean_face's_outermost_heavy_atom_ang": -1.0, "binding_energy_eV": {"r²SCAN": 228.39, "RPBE": 228.35, "PBEsol": 228.35}, "shifts": [{"from": "the substrate's own line", "eV": {"r²SCAN": 0.5, "RPBE": 0.45, "PBEsol": 0.45}, "initial-state_part_in_r²SCAN_eV": 0.56, "final-state_part_in_r²SCAN_eV": -0.06}], "in_r²SCAN": {"bader_charge_without_and_with_the_hole_e": [0.81, 0.35], "correction_for_the_hole's_images_already_included_eV": 0.0}}], "agreement_of_the_functionals": {"shifts_whose_sign_they_agree_on": 7, "shifts_whose_sign_they_disagree_on": 0, "other_shifts_within_0.1_eV_of_zero_in_one_or_more": 2, "their_mean_span": "0.13 eV, or 31% of the shifts' mean size"}, "clean_face's_top_atoms'_binding_energies_in_r²SCAN_eV": ["O bonded to 3 Mo, 0.0 Å deep: 530.12", "Mo bonded to 2 O and 10 Mo, 1.1 Å deep: 228.29", "Mo bonded to O and 10 Mo, 1.2 Å deep: 228.05", "Mo bonded to 14 Mo, 3.4 Å deep: 228.01"], "structure": {"about": "In Å, with z along the outward normal. The atoms with lines are numbered, and the rest of the species and the slab's nearest atoms follow.", "cell_ang": [[10.891, 0.0, 0.0], [-3.63, 10.268, 0.0], [0.0, 0.0, 23.0]], "atoms": ["Zr1 0.00 0.00 0.00", "N2 3.44 -2.21 -1.20", "C3 3.65 -3.32 -0.26", "N4 -2.18 0.24 -0.42", "N5 -0.04 -1.79 1.09", "C6 1.74 1.67 0.75", "C7 -0.56 -2.97 0.43", "Mo8 -1.81 0.28 -2.85", "O9 -0.20 1.26 -1.82", "Mo10 2.02 -2.27 -2.90", "C 0.55 2.44 0.67", "C 1.59 0.75 1.82", "C 0.31 0.95 2.39", "C -0.32 1.99 1.68", "H 0.34 3.21 -0.06", "H 2.62 1.80 0.14", "H 2.33 0.05 2.16", "H -0.12 0.41 3.21", "H -1.30 2.39 1.88", "C 3.42 -1.02 -0.38", "H 4.59 -3.19 0.27", "H 2.82 -3.37 0.46", "H 3.69 -4.29 -0.77", "H 4.41 -0.80 0.06", "H 2.69 -1.14 0.43", "H 3.11 -0.13 -0.95", "C -2.99 -0.79 0.25", "C -2.81 1.53 -0.08", "H -4.05 -0.63 0.07", "H -2.76 -1.79 -0.12", "H -2.81 -0.77 1.33", "H -3.81 1.60 -0.53", "H -2.96 1.60 1.00", "H -2.20 2.37 -0.41", "C 0.38 -2.20 2.42", "H 1.06 -3.07 2.35", "H -0.48 -2.52 3.03", "H 0.91 -1.42 2.95", "H 0.22 -3.74 0.31", "H -1.39 -3.41 1.00", "H -0.95 -2.76 -0.57", "Mo 1.10 0.30 -3.10", "Mo 0.20 2.85 -3.08", "O 1.43 -4.00 -1.89", "O 0.65 -1.22 -1.69", "Mo 4.60 -2.26 -2.99", "O -4.84 -1.36 -1.89", "O -1.19 3.77 -1.93", "Mo 3.68 0.44 -3.14", "O -5.73 1.22 -1.92", "Mo 2.87 -4.87 -3.07", "Mo -4.38 0.24 -3.07", "Mo -0.84 -2.10 -3.10", "Mo -2.67 2.97 -3.12", "Mo -2.55 -0.95 -5.28", "Mo 2.89 -0.98 -5.27", "Mo 1.06 -3.54 -5.25", "Mo -0.73 1.60 -5.23", "Mo 5.51 -4.73 -3.12", "O 6.94 -3.94 -1.91", "Mo -3.45 -2.30 -3.04", "Mo -5.25 2.85 -3.06", "Mo 0.06 -4.75 -3.12", "Mo -3.44 1.60 -5.27", "Mo 3.77 -3.52 -5.29"]}, "run_times": ["the ground state of a slab in VASP, in PBEsol and then RPBE and then r²SCAN (110 atoms): 5,141 s on 16 vCPUs (AMD EPYC).", "a core hole of a slab in VASP, in PBEsol and then RPBE and then r²SCAN, 10 runs (110 atoms): 2,396 to 4,706 s each on 16 vCPUs (AMD EPYC, Intel Xeon)."]}